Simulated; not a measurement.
{"series": "H replaced by X (1.0 per nm², or 1/16 for each (1×1) cell of the unreconstructed face), on diamond(100)-(2×1), with one H on each dimer atom", "what_changes": "the halogen X", "about": "These values are gathered from the members' own records, and the series may have further members that aren't given here. A pair of members is compared in the methods that have both. The methods disagree on it if two put it in opposite orders, each by more than any stated margin, and it's otherwise too close to tell if one is within that margin. Signs are counted likewise. A percentage is null where the mean size is within the margin. Agreement between methods doesn't show that they're right.", "quantities": [{"quantity": "the mean energy of H(surface) + HX(g) → X(surface) + H₂(g), in eV", "methods_and_checks": ["r²SCAN+rVV10, on the lowest structures that a search on learned potentials and DFT's relaxations found. A mean or a change counts from the starting surface. RPBE, rev-vdW-DF2 and HSE06 are single points on the r²SCAN+rVV10 structures and lattice, and of those only rev-vdW-DF2 has dispersion. The cell keeps the untreated lattice, so a modified layer can be strained. Energies have no zero-point, thermal or spin–orbit terms, and none is a barrier. Against measurements, r²SCAN+rVV10 overbound atoms on metals by a mean 12% of their bonds (28% for halogens), where RPBE erred by 5%, and its shifts of levels were off by 38%. Both missed our marks. No binding energy was checked on a semiconductor."], "members": [{"member": "F", "note": "The added atoms lie on the surface, and break none of its back bonds.", "r²SCAN+rVV10": 0.64, "RPBE": 0.82, "rev-vdW-DF2": 0.63, "HSE06": 0.84}, {"member": "Cl", "note": "The added atoms lie on the surface, and break none of its back bonds.", "r²SCAN+rVV10": 0.57, "RPBE": 0.92, "rev-vdW-DF2": 0.52, "HSE06": 0.85}, {"member": "Br", "note": "The added atoms lie on the surface, and break none of its back bonds.", "r²SCAN+rVV10": 0.52, "RPBE": 0.92, "rev-vdW-DF2": 0.48, "HSE06": 0.85}, {"member": "I", "note": "The added atoms lie on the surface, and break none of its back bonds.", "r²SCAN+rVV10": 0.5, "RPBE": 0.96, "rev-vdW-DF2": 0.46, "HSE06": 0.88}], "agreement": {"margin": 0.03, "all methods": {"on_each_member's_sign": {"agree": 4, "disagree": 0}, "on_each_pair's_order": {"agree": 0, "disagree": 4, "too_close_to_tell": 2}}, "RPBE against r²SCAN+rVV10": {"on_each_member's_sign": {"agree": 4, "disagree": 0}, "on_each_pair's_order": {"agree": 0, "disagree": 4, "too_close_to_tell": 2}, "mean_difference": 0.348, "mean_absolute_difference_as_percent_of_the_mean_size": 62.3, "mean_absolute_difference_in_changes_between_members_as_percent_of_their_mean_size": 189.4}, "rev-vdW-DF2 against r²SCAN+rVV10": {"on_each_member's_sign": {"agree": 4, "disagree": 0}, "on_each_pair's_order": {"agree": 5, "disagree": 0, "too_close_to_tell": 1}, "mean_difference": -0.035, "mean_absolute_difference_as_percent_of_the_mean_size": 6.3, "mean_absolute_difference_in_changes_between_members_as_percent_of_their_mean_size": 25.5}, "HSE06 against r²SCAN+rVV10": {"on_each_member's_sign": {"agree": 4, "disagree": 0}, "on_each_pair's_order": {"agree": 0, "disagree": 1, "too_close_to_tell": 5}, "mean_difference": 0.297, "mean_absolute_difference_as_percent_of_the_mean_size": 53.4, "mean_absolute_difference_in_changes_between_members_as_percent_of_their_mean_size": 125.5}}}, {"quantity": "the rise of the vacuum level over the slab's inside, in eV", "methods_and_checks": ["r²SCAN+rVV10, on the lowest structures that a search on learned potentials and DFT's relaxations found. A mean or a change counts from the starting surface. RPBE, rev-vdW-DF2 and HSE06 are single points on the r²SCAN+rVV10 structures and lattice, and of those only rev-vdW-DF2 has dispersion. The cell keeps the untreated lattice, so a modified layer can be strained. Energies have no zero-point, thermal or spin–orbit terms, and none is a barrier. Against measurements, r²SCAN+rVV10 overbound atoms on metals by a mean 12% of their bonds (28% for halogens), where RPBE erred by 5%, and its shifts of levels were off by 38%. Both missed our marks. No binding energy was checked on a semiconductor."], "members": [{"member": "F", "r²SCAN+rVV10": 0.3, "RPBE": 0.29, "rev-vdW-DF2": 0.29, "HSE06": 0.32}, {"member": "Cl", "r²SCAN+rVV10": 0.41, "RPBE": 0.4, "rev-vdW-DF2": 0.39, "HSE06": 0.42}, {"member": "Br", "r²SCAN+rVV10": 0.47, "RPBE": 0.45, "rev-vdW-DF2": 0.43, "HSE06": 0.48}, {"member": "I", "r²SCAN+rVV10": 0.54, "RPBE": 0.52, "rev-vdW-DF2": 0.49, "HSE06": 0.54}], "agreement": {"margin": 0.03, "all methods": {"on_each_member's_sign": {"agree": 4, "disagree": 0}, "on_each_pair's_order": {"agree": 6, "disagree": 0}}, "RPBE against r²SCAN+rVV10": {"on_each_member's_sign": {"agree": 4, "disagree": 0}, "on_each_pair's_order": {"agree": 6, "disagree": 0}, "mean_difference": -0.015, "mean_absolute_difference_as_percent_of_the_mean_size": 3.5, "mean_absolute_difference_in_changes_between_members_as_percent_of_their_mean_size": 5.1}, "rev-vdW-DF2 against r²SCAN+rVV10": {"on_each_member's_sign": {"agree": 4, "disagree": 0}, "on_each_pair's_order": {"agree": 6, "disagree": 0}, "mean_difference": -0.03, "mean_absolute_difference_as_percent_of_the_mean_size": 7.0, "mean_absolute_difference_in_changes_between_members_as_percent_of_their_mean_size": 17.9}, "HSE06 against r²SCAN+rVV10": {"on_each_member's_sign": {"agree": 4, "disagree": 0}, "on_each_pair's_order": {"agree": 6, "disagree": 0}, "mean_difference": 0.01, "mean_absolute_difference_as_percent_of_the_mean_size": 2.3, "mean_absolute_difference_in_changes_between_members_as_percent_of_their_mean_size": 7.7}}}, {"quantity": "the energy to take off CX(g), in eV", "methods_and_checks": ["r²SCAN+rVV10. Each value is one local removal from the lowest structure that a search found, with ligands from within 5 Å. What stays behind was only relaxed, so a value is an upper bound, and can jump by several eV between members with the atom that was within reach and how well its hole heals. All the methods share those structures, so their agreement doesn't make such a jump a trend in etching. None has been checked against a measurement. RPBE, rev-vdW-DF2 and HSE06 are single points on the r²SCAN+rVV10 structures and lattice, and of those only rev-vdW-DF2 has dispersion. The cell keeps the untreated lattice, so a modified layer can be strained. Energies have no zero-point, thermal or spin–orbit terms, and none is a barrier."], "members": [{"member": "F", "note": "Bonds cut: 3 C–C. It had 1 of its 1 ligand already.", "r²SCAN+rVV10": 9.15, "RPBE": 8.22, "rev-vdW-DF2": 9.1, "HSE06": 9.43}, {"member": "Cl", "note": "Bonds cut: 3 C–C. It had 1 of its 1 ligand already.", "r²SCAN+rVV10": 9.28, "RPBE": 8.14, "rev-vdW-DF2": 9.23, "HSE06": 9.5}, {"member": "Br", "note": "Bonds cut: 3 C–C. It had 1 of its 1 ligand already.", "r²SCAN+rVV10": 9.39, "RPBE": 8.17, "rev-vdW-DF2": 9.31, "HSE06": 9.58}, {"member": "I", "note": "Bonds cut: 3 C–C. It had 1 of its 1 ligand already.", "r²SCAN+rVV10": 9.43, "RPBE": 8.12, "rev-vdW-DF2": 9.33, "HSE06": 9.58}], "agreement": {"margin": 0.03, "all methods": {"on_each_member's_sign": {"agree": 4, "disagree": 0}, "on_each_pair's_order": {"agree": 0, "disagree": 4, "too_close_to_tell": 2}}, "RPBE against r²SCAN+rVV10": {"on_each_member's_sign": {"agree": 4, "disagree": 0}, "on_each_pair's_order": {"agree": 0, "disagree": 4, "too_close_to_tell": 2}, "mean_difference": -1.15, "mean_absolute_difference_as_percent_of_the_mean_size": 12.3, "mean_absolute_difference_in_changes_between_members_as_percent_of_their_mean_size": 128.4}, "rev-vdW-DF2 against r²SCAN+rVV10": {"on_each_member's_sign": {"agree": 4, "disagree": 0}, "on_each_pair's_order": {"agree": 5, "disagree": 0, "too_close_to_tell": 1}, "mean_difference": -0.07, "mean_absolute_difference_as_percent_of_the_mean_size": 0.8, "mean_absolute_difference_in_changes_between_members_as_percent_of_their_mean_size": 18.9}, "HSE06 against r²SCAN+rVV10": {"on_each_member's_sign": {"agree": 4, "disagree": 0}, "on_each_pair's_order": {"agree": 5, "disagree": 0, "too_close_to_tell": 1}, "mean_difference": 0.21, "mean_absolute_difference_as_percent_of_the_mean_size": 2.3, "mean_absolute_difference_in_changes_between_members_as_percent_of_their_mean_size": 44.2}}}]}